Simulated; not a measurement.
{"formula": "YRuRh2C", "space_group": "P4/mmm", "property": "plasma frequency and Fermi velocity", "method": {"name": "r²SCAN", "program": "The DFT code and BoltzTraP2 26.3.1", "known_error": "In our tests on 28 metals, its plasma frequencies missed the measured ones by 13% in the median and were mostly too high, most of all in the magnets Fe and FeSn, at 1.7 and 2.6 times the measured."}, "notes": ["BoltzTraP2 interpolated the bands from 4488 irreducible k-points. The sums over the Fermi surface are at 300 K, without spin–orbit coupling. The plasma frequency is Drude's, unscreened. All electrons are taken to have one mean free path λ, which isn't calculated. Correlations that make electrons heavier are left out."], "structure": {"cell": {"a": 4.161, "c": 4.113}, "sites": [["Y", "1a", 0, 0, 0], ["Ru", "1c", 0.5, 0.5, 0], ["Rh", "2e", 0, 0.5, 0.5], ["C", "1d", 0.5, 0.5, 0.5]], "relaxed_in": "r²SCAN", "starting_structure": "a calculated one from the Alexandria database"}, "values": {"plasma_frequency_eV": 3.89, "rms_fermi_velocity_1e5_m_per_s": 3.46, "resistivity_times_mean_free_path_1e-16_ohm_m2": 12.4, "lowest_plasma_frequency_eV": 3.61, "highest_plasma_frequency_eV": 4.4, "resistivity_times_mean_free_path_along_best_axis_1e-16_ohm_m2": 9.51, "resistivity_times_mean_free_path_along_worst_axis_1e-16_ohm_m2": 14.7}, "ground_state": {"method": "r²SCAN", "program": "dft", "energy_above_hull_meV_per_atom": 38, "magnetic_order": "none"}, "notes_on_the_results": {"notes": ["The plasma frequency is 3.61 eV in the ab plane and 4.40 along c, with a root mean square of 3.89. On their own k-mesh, these sums have 0.69 states per eV and atom at the Fermi level.", "The resistivity times λ is 14.7 × 10⁻¹⁶ Ω m² in the ab plane and 9.51 along c, with a harmonic mean of 12.4."]}, "run_times": {"this_property": ["r²SCAN single point with band energies, 6 runs (5 atoms, 588 k-points): from 10 s (bands at 320 k-points) to 26 s (bands at 252 k-points) on 4 vCPUs, summing to 1.8 min.", "r²SCAN single point with band energies, 4 runs (5 atoms, 588 k-points): from 6 s (bands at 648 k-points) to 15 s (bands at 2,244 k-points) on 16 vCPUs, summing to 39 s.", "BoltzTraP2, band interpolation and Boltzmann transport, 4 runs (5 atoms, 4 bands): from 5 s (112 irreducible k-points) to 23 s (1,662 irreducible k-points) on 4 vCPUs, summing to 44 s.", "BoltzTraP2, band interpolation and Boltzmann transport (5 atoms, 4 bands, 4,488 irreducible k-points): 1.8 min on 32 vCPUs (AMD EPYC).", "Together these used 76 vCPU-minutes."]}}